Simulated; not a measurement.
{"formula": "Hf2Ni2GaSb", "space_group": "I-42d", "property": "elastic stiffness", "method": {"name": "r²SCAN, from the stresses under strains of about 1% with the atoms relaxed, at 0 K", "program": "dft", "known_error": "In our tests of r²SCAN on semiconductors and insulators without moments, the bulk modulus was typically 6% from the measured one (167 crystals), and the shear modulus 4%, mostly too high (57)."}, "notes": ["The constants are the independent ones, in Voigt's notation, with x along a and y in the plane of a and b.", "The first three moduli are a polycrystal's, as Hill's means of Reuss's and Voigt's bounds, and they give the sound speeds and the Debye temperature. The hydrostatic bulk modulus is a single crystal's, in the limit of zero pressure. The minimum conductivity is Cahill's estimate of what vibrations alone would carry in the same solid fully disordered, at high temperature, and isn't the crystal's.", "An elastically stable crystal can still have unstable vibrations.", "The values leave out spin–orbit coupling.", "The remaining notes are on the crystal's structure and ground state.", "In an intermetallic compound, boride, carbide or silicide of a transition metal, the gap in r²SCAN can be too wide as well as too narrow."], "structure": {"cell": {"a": 5.967, "c": 11.905}, "sites": [["Hf", "8c", 0, 0, 0.2423], ["Ni", "8d", 0.2506, 0.25, 0.125], ["Ga", "4a", 0, 0, 0], ["Sb", "4b", 0, 0, 0.5]], "relaxed_in": "r²SCAN", "starting_structure": "a calculated one from the Open Quantum Materials Database"}, "values": {"bulk_modulus_GPa": 143, "shear_modulus_GPa": 86.7, "young_modulus_GPa": 216, "poisson_ratio": 0.25, "elastically_stable": true, "elastic_constants_GPa": {"C11": 264, "C12": 84.1, "C13": 82.5, "C33": 261, "C44": 84.4, "C66": 85.0}, "density_g_per_cm3": 10.4, "hydrostatic_bulk_modulus_GPa": 143, "bulk_modulus_bounds_GPa": [143, 143], "shear_modulus_bounds_GPa": [86.6, 86.7], "universal_anisotropy_index": 0.0, "bulk_over_shear_modulus": 1.65, "young_moduli_along_x_y_z_GPa": [224, 224, 221], "linear_compressibilities_along_x_y_z_per_TPa": [2.31, 2.31, 2.37], "longitudinal_sound_speed_km_per_s": 4.98, "transverse_sound_speed_km_per_s": 2.88, "mean_sound_speed_km_per_s": 3.2, "debye_temperature_K": 366, "minimum_lattice_thermal_conductivity_W_per_m_K": 0.88}, "ground_state": {"method": "r²SCAN", "program": "dft", "energy_above_hull_meV_per_atom": 0, "magnetic_order": "none"}, "run_times": {"this_property": ["r²SCAN relaxation in a fixed cell for the elastic constants, 4 runs (12 atoms, 245 k-points): from 33 s (3 steps) to 39 s (4 steps) on 16 vCPUs (AMD EPYC), summing to 2.4 min."]}}